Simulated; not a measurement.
{"formula": "LaZnAl3", "space_group": "I4mm", "property": "optical response and colour of a metal", "method": {"name": "r²SCAN", "program": "dft", "known_error": "In our tests on 21 metals, its reflectance near 633 nm missed the measured one by 4 percentage points in the median, but by 19 to 28 in copper, TiN and AuAl₂, and in an earlier test by 38 in VN."}, "notes": ["The spectrum is that of independent particles, without local fields or spin–orbit coupling. The free electrons' damping isn't calculated, but taken as 0.1 eV. The transitions between bands are smeared by 0.1 eV, and their lifetimes, which would smooth peaks and dips, are left out.", "A reflectance is a flat surface's at normal incidence, and the colour is that of its mirror reflection in daylight. They and ε are means over polarisations. The film is free-standing and has that mean ε, and the sunlight is AM1.5G. The sphere is far smaller than the wavelength, and a value for a range is a mean over photon energy. The dip is the lowest clear local minimum from 390 to 750 nm, and its place is only rough.", "r²SCAN misplaces the f levels of La, so the transitions from or to them are unreliable.", "The lowest plasmon is taken as the first energy at which ε₁ rises through zero with an ε₂ under 2, or under 5 if that zero is sharp. The strongest peak of energy loss can lie far higher. Over 8 eV ε₁ often grazes zero, so the plasmon can be many eV wide, and another zero could have counted. Its energy hasn't been tested against measurement."], "structure": {"cell": {"a": 4.31, "c": 10.945}, "sites": [["La", "2a", 0, 0, 0], ["Zn", "2a", 0, 0, 0.3834], ["Al", "2a", 0, 0, 0.6101], ["Al", "4b", 0, 0.5, 0.2535]], "relaxed_in": "r²SCAN", "starting_structure": "a calculated one from the Alexandria database"}, "values": {"unscreened_plasma_energy_of_free_electrons_eV": 3.45, "least_unscreened_plasma_energy_over_polarisations_eV": 3.09, "polarisation_of_plasmon_and_onset": "across c", "lowest_plasmon_eV": 13.49, "interband_onset_eV": null, "reflectance_percent": {"450 nm": 59, "550 nm": 59, "633 nm": 58, "650 nm": 58}, "permittivity_at_633_nm": {"ε1": 0.24, "ε2": 27}, "dip_in_reflectance": {"wavelength_nm": 470, "reflectance_percent": 58}, "interband_ε2": {"0.5 eV": 65, "0.75 eV": 42, "1 eV": 43, "1.25 eV": 39, "1.5 eV": 29, "2 eV": 27, "3 eV": 20, "5 eV": 8.0}, "colour_CIELAB": {"L*": 81, "a*": 0, "b*": -1, "C*": 1}, "sunlight_absorbed_by_an_opaque_piece_percent": 38, "daylight_through_a_10_nm_film_percent": 16, "width_of_hyperbolic_range_eV": 0.0, "absorption_of_a_small_sphere_in_water_um2_per_um3": {"400 to 700 nm": 11, "700 to 1350 nm": 4.2}, "mean_interband_ε2_from_800_to_2500_nm": 42}, "ground_state": {"method": "r²SCAN", "program": "dft", "energy_above_hull_meV_per_atom": 0, "magnetic_order": "none"}, "notes_on_the_results": {"notes": ["The free electrons' plasma energy is 3.45 eV (3.6 across c and 3.1 along c). The plasmon is given for light polarised across c, where the crystal conducts best. That polarisation's ε₁ first rises through zero at 0.96 eV, but with an ε₂ of 41 that is too damped to count as a plasmon. The lowest zero that is sharp, or has little loss, is the plasmon at 13.49 eV.", "For light polarised across c, the ε₂ of the transitions between bands is already over 1 at 0.3 eV, the lowest energy that is looked at, so no onset is given. A clear window, in which it stays under 1 just above the plasmon, is looked for only where the plasmon lies under 5 eV.", "At 633 nm, by axis, ε is 0.47 + 28i across c and −0.23 + 25i along c.", "The absorption of a small sphere of it in water has no strong, clear peak between 0.5 and 5 eV, but rises to 58 μm² per μm³ by 5 eV. The sphere's plasmon needs ε₁ near −3.5 and a small ε₂.", "From 0.47 eV to 0.95 eV, ε₁ is negative for one polarisation and positive for another, and that is the widest of several such stretches. But to count as hyperbolic it has to be larger in size than ε₂ in both, and no such range is 0.05 eV wide. Within that stretch it comes nearest at 0.70 eV, where ε is −22 + 51i across c and 17 + 40i along c."]}, "run_times": {"this_property": ["r²SCAN single point with independent-particle optics (5 atoms, 576 k-points, 42 empty bands): 2.0 min on 4 vCPUs (AMD EPYC)."]}}